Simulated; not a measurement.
{"formula": "Y4CuAl", "space_group": "C2/c", "property": "Bader charges", "method": {"name": "r²SCAN, with Bader's analysis of the density", "program": "our DFT code", "known_error": "In our tests on over 100 crystals, our DFT code's and VASP's mean charges of an element differed by 0.01 e in the median, and by about 0.3 e at most, in perchlorates, where our DFT code's match a calculation with all the electrons."}, "notes": ["Sites are numbered by element in the order of the structure's list, and are given only where an element's atoms differ by 0.05 e or more.", "A Bader charge is not an oxidation state: in a salt it's usually smaller, and in an alloy it also counts how the atoms share the space.", "Our own script averages the atoms' charges, and gives any maximum of the density on a bond between two like atoms of a non-metal or metalloid to those atoms.", "Electrons between the atoms, as in an electride, count as an atom's unless the density has a maximum there.", "The remaining notes are on the crystal's structure and ground state.", "r²SCAN can give a metal moments that are too large, or that the real one lacks, and can choose the wrong order."], "caution": "The crystal's structure or ground state is in some doubt; see the notes after the results.", "structure": {"cell": {"a": 8.932, "b": 13.658, "c": 6.208, "beta": 120.25}, "sites": [["Y", "8f", 0.1221, 0.1843, 0.0877], ["Y", "8f", 0.2126, 0.432, 0.3086], ["Cu", "4e", 0, 0.0019, 0.25], ["Al", "4e", 0, 0.6265, 0.25]], "relaxed_in": "r²SCAN", "starting_structure": "a calculated one from the Alexandria database"}, "values": {"mean_charges_e": {"Y": 1.13, "Cu": -2.07, "Al": -2.45}, "charges_of_unlike_sites_e": {"Y1": 1.16, "Y2": 1.1}, "mean_basin_volumes_Å3": {"Y": 22.9, "Cu": 29.8, "Al": 42.1}}, "ground_state": {"method": "r²SCAN", "program": "our DFT code", "energy_above_hull_meV_per_atom": 101, "magnetic_order": "ferromagnetic", "kind_of_order_is_decided_in_this_method": false}, "notes_on_the_results": {"notes": ["The remaining notes are on the crystal's structure and ground state.", "Started from a learned potential's guess instead, DFT relaxes the crystal into another form, with space group C2/c and 26.94 Å³ per atom, which is 6 meV per atom lower, and which the energy above the hull doesn't count.", "The magnetic order is undecided, since a rougher run with opposed spins, which are slight within the atomic spheres, ended near or below parallel spins and wasn't followed up."]}, "run_times": {"this_property": ["Our DFT code, r²SCAN single point with Bader charges (12 atoms, 288 k-points, spin-polarised): 2.1 min on 16 vCPUs (Intel Xeon)."]}}